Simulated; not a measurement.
{"formula": "Mg3V2O8", "space_group": "Cmce", "property": "quasiparticle band gap", "method": {"name": "G₀W₀ from r²SCAN with the DFT code's correction for the incomplete basis, without phonons or spin–orbit coupling", "program": "The DFT code, with the basis correction from", "known_error": "In our tests on 28 compounds of Ti, V or Cr, G₀W₀ from r²SCAN with the basis correction and the self-energy's diagonal alone missed 9 measured band gaps by 0.3 eV on average (by 6% in the median) and by 0.9 at worst, and was too wide in 7 and too narrow in 2. It lay from 0.27 eV below to 2.61 eV above the 19 measured optical gaps, which excitons can lower, and differed from them by 32% in the median. Spin–orbit coupling was included in 24 of those tests."}, "notes": ["Excitons absorb light below this gap: by some tens of meV in a covalent semiconductor, by up to several tenths of an eV in an oxide, and by 1 to 4 eV where molecular ions or separate groups, such as NO₂⁻ or VO₄³⁻, hold them.", "Coordinates of k are in the reciprocal axes of the conventional cell."], "caution": "The crystal's structure or ground state is in some doubt; see the notes after the results.", "values": {"band_gap_eV": 5.62, "gap_type": "direct, or nearly so", "valence_top_at": "zone-boundary point k = (0, 1, 0)", "conduction_bottom_at": "zone-boundary point k = (0, 1, 0)", "least_direct_gap_eV": 5.62, "numerical_error_eV": 0.25, "quasiparticle_weight_at_valence_top": 0.75, "quasiparticle_weight_at_conduction_bottom": 0.75, "gap_between_the_same_states_in_r²SCAN_eV": 3.73, "gap_between_the_same_states_with_bare_exchange_eV": null}, "measured": ["Measured: optical gap 3.85 eV (fundamental absorption boundary, optical absorption)."], "structure": {"cell": {"a": 6.032, "b": 11.436, "c": 8.292}, "sites": [["Mg", "4a", 0, 0, 0], ["Mg", "8e", 0.25, 0.1357, 0.25], ["V", "8f", 0, 0.1203, 0.6197], ["O", "8f", 0, 0.0024, 0.2458], ["O", "8f", 0, 0.2482, 0.7262], ["O", "16g", 0.2285, 0.1176, 0.501]], "relaxed_in": "r²SCAN", "starting_structure": "a calculated one from the Materials Project"}, "ground_state": {"method": "r²SCAN", "program": "dft", "energy_above_hull_meV_per_atom": 0, "band_gap_eV": 3.72, "magnetic_order": "none"}, "notes_on_the_results": {"notes": ["Other k-points, in another valley or along a flat band, lie so near an edge in energy that whether the gap is direct is too close to tell. Taken at face value, the valence band is 0.04 eV lower at a point near k = (0, 0.5, 0) than at the zone-boundary point k = (0, 1, 0), and the conduction band is 0.02 eV higher at a point near k = (0.25, 0.75, 0.12) than at the zone-boundary point k = (0, 1, 0).", "On 27 k-points, with the screening and the empty bands cut off at 100 eV, G₀W₀'s gap is an unconverged 6.01 eV between the final edge states. Extrapolating the mesh, from 12 and 27 points, changes that by −0.01 eV. The DFT code's own correction for the incomplete basis, taken from two further runs on that finer mesh, one without it and one with it and with the program's own choice of bands and screening cutoff, changes it by −0.38 eV. An edge lies between the mesh's points, where the correction is interpolated. The numerical error is about ±0.25 eV, mostly from the basis. The basis's share of that error isn't measured for this crystal, but is taken as 40% of the correction, and at least 0.25 eV.", "An edge lies at a k-point that only the coarser mesh has, so the gap with bare exchange isn't given.", "The compact d levels of V converge very slowly with the basis in GW, so where they form a band edge, the gap rests on the DFT code's correction for that basis, and may be off by a few tenths of an eV. Its accuracy isn't established for V, where the error may be larger.", "As is usual, this G₀W₀ takes only the self-energy's diagonal, and linearises the quasiparticle equation. The weights Z are from the runs without the basis correction.", "The DFT code gives the quasiparticle levels and their correction for the basis, and our own scripts extrapolate them in k-points and interpolate them onto a denser mesh of k-points.", "The remaining notes are on the crystal's structure and ground state.", "Learned potentials relaxed some other structures of this formula and put them higher, and DFT didn't calculate them, so one may still be lower."]}, "run_times": {"this_property": ["G₀W₀@r²SCAN quasiparticle energies with their ground state (26 atoms, 12 k-points, 753 bands, 100 eV screening cutoff): 72 s on 4 vCPUs (Intel Xeon).", "G₀W₀@r²SCAN quasiparticle energies with their ground state (26 atoms, 3×3×3 k-mesh, 753 bands, 100 eV screening cutoff): 32 s on 16 vCPUs (AMD EPYC).", "r²SCAN single point with band energies (26 atoms, 45 k-points, bands at 9 k-points): 18 s on 4 vCPUs (Intel Xeon).", "G₀W₀@r²SCAN quasiparticle energies without the basis correction, with their ground state (26 atoms, 3×3×3 k-mesh, 753 bands, 100 eV screening cutoff): 69 s on 4 vCPUs (Intel Xeon).", "G₀W₀@r²SCAN quasiparticle energies with the basis correction, with their ground state (26 atoms, 3×3×3 k-mesh, 527 bands, 101 eV screening cutoff): 72 s on 4 vCPUs (Intel Xeon).", "Together these used 24 vCPU-minutes."]}}